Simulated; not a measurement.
{"formula": "TiF3", "space_group": "C2/c", "property": "a calculation that gave no result", "of": "the formation energy and the cohesive energy", "method": {"name": "the RPA on formation and cohesion, starting from the crystal as relaxed in r²SCAN+U (U = 1.4 eV on Ti)", "program": "VASP 6.6.1", "in_general": "Exact exchange plus correlation in the random-phase approximation (RPA), on r²SCAN's orbitals, for the relaxed crystal, its elements and most free atoms, without vibrations. It takes metals and magnets. In our tests it missed 41 measured formation enthalpies by 0.05 eV per atom on average, and r²SCAN by 0.07. Twelve light insulators' cohesive energies were 0.1 to 0.4 eV per atom below the measurements in Goldzak et al. (2022). VASP gives the exchange and correlation energies. In a second check, our DFT code repeats them for the crystal and most elements, but no free atom. Our own scripts combine and extrapolate runs with several cutoffs, k-meshes, boxes and frozen cores."}, "notes": ["Its times may leave out other runs that it had begun."], "structure": {"cell": {"a": 8.957, "b": 5.312, "c": 5.487, "beta": 122.1}, "sites": [["Ti", "4c", 0.25, 0.25, 0], ["F", "4e", 0, 0.6457, 0.25], ["F", "8f", 0.2007, 0.051, 0.2444]], "relaxed_in": "r²SCAN+U (U = 1.4 eV on Ti)", "starting_structure": "a measured one from the Crystallography Open Database"}, "notes_on_the_results": {"notes": ["r²SCAN's electrons, on which the RPA rests, did not reach self-consistency."]}, "run_times": {"this_calculation": ["Choice of k-meshes: 1 s on 4 vCPUs (AMD EPYC).", "VASP, r²SCAN ground state, 2 runs (8 atoms, spin-polarised): 52 s (2×2×2 k-mesh) and 12 min (6×6×6 k-mesh) on 16 vCPUs (AMD EPYC).", "VASP, RPA@r²SCAN total energy at reduced cutoffs with its ground state (8 atoms, 2×2×2 k-mesh, 400 eV cutoff, bands to 220 eV, 150 eV response cutoff, spin-polarised): 4.0 min on 16 vCPUs (AMD EPYC).", "VASP, RPA@r²SCAN total energy at reduced cutoffs with its ground state (8 atoms, 3×3×3 k-mesh, 400 eV cutoff, bands to 220 eV, 150 eV response cutoff, spin-polarised): 17 min on 32 vCPUs (Intel Xeon).", "VASP, r²SCAN ground state, with its SCF unconverged (8 atoms, 48 k-points, spin-polarised): 18 min on 32 vCPUs (Intel Xeon).", "Together these used 23 vCPU-hours."]}}